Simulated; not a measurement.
{"formula": "Ca2RhIrGe4", "space_group": "Amm2", "property": "plasma frequency and Fermi velocity", "method": {"name": "r²SCAN", "program": "The DFT code and BoltzTraP2 26.3.1", "known_error": "In our tests on 28 metals, its plasma frequencies missed the measured ones by 13% in the median and were mostly too high, most of all in the magnets Fe and FeSn, at 1.7 and 2.6 times the measured."}, "notes": ["BoltzTraP2 interpolated the bands from 228 irreducible k-points. The sums over the Fermi surface are at 300 K, without spin–orbit coupling. The plasma frequency is Drude's, unscreened. All electrons are taken to have one mean free path λ, which isn't calculated. Correlations that make electrons heavier are left out."], "structure": {"cell": {"a": 6.945, "b": 4.081, "c": 10.734}, "sites": [["Ca", "2a", 0, 0, 0], ["Ca", "2b", 0.5, 0, 0.1319], ["Rh", "2a", 0, 0, 0.2754], ["Ir", "2b", 0.5, 0, 0.8559], ["Ge", "4c", 0.1997, 0, 0.7174], ["Ge", "4c", 0.2978, 0, 0.4107]], "relaxed_in": "r²SCAN", "starting_structure": "a calculated one from the Open Quantum Materials Database"}, "values": {"plasma_frequency_eV": 4.39, "rms_fermi_velocity_1e5_m_per_s": 5.93, "resistivity_times_mean_free_path_1e-16_ohm_m2": 16.1, "lowest_plasma_frequency_eV": 3.54, "highest_plasma_frequency_eV": 5.43, "resistivity_times_mean_free_path_along_best_axis_1e-16_ohm_m2": 11.1, "resistivity_times_mean_free_path_along_worst_axis_1e-16_ohm_m2": 22.5}, "ground_state": {"method": "r²SCAN", "program": "dft", "energy_above_hull_meV_per_atom": 77, "magnetic_order": "none"}, "notes_on_the_results": {"notes": ["The plasma frequency is 5.43 eV along b, 3.96 along a and 3.54 along c, with a root mean square of 4.39. On their own k-mesh, these sums have 0.40 states per eV and atom at the Fermi level.", "The resistivity times λ is 11.1 × 10⁻¹⁶ Ω m² along b, 19.2 along a and 22.5 along c, with a harmonic mean of 16.1."]}, "run_times": {"this_property": ["r²SCAN single point with band energies (8 atoms, 300 k-points, bands at 102 k-points): 30 s on 4 vCPUs (AMD EPYC).", "r²SCAN single point with band energies, 2 runs (8 atoms, 300 k-points): 20 s (bands at 228 k-points) and 23 s (bands at 320 k-points) on 16 vCPUs (AMD EPYC).", "BoltzTraP2, band interpolation and Boltzmann transport, 2 runs (8 atoms, 5 bands): 6 s (228 irreducible k-points) and 7 s (102 irreducible k-points) on 4 vCPUs (AMD EPYC).", "Together these used 14 vCPU-minutes."]}}